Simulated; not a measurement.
{"formula": "BaTeO3", "space_group": "P2_1", "property": "refractive index and optical absorption", "method": {"name": "r²SCAN by independent particles, moved to HSE06's gap, without excitons, local fields, phonons or spin–orbit coupling", "program": "dft", "known_error": "In our tests on 54 crystals with direct gaps over 1.2 eV, it missed the refractive index measured below the gap by 3% on average, while Abbe numbers were about a quarter too high, and absorption near the edge was often only half the measured."}, "notes": ["If p, d or f levels of Te form a band edge, spin–orbit coupling mixes them, which can brighten a weak or forbidden transition, though not one that parity forbids.", "Coordinates of k are in the reciprocal axes of the conventional cell.", "The remaining notes are on the crystal's structure and ground state.", "The gap in r²SCAN is typically 20 to 30% too narrow, by our tests."], "values": {"refractive_index_at_long_wavelengths": 1.74, "electronic_permittivity": 3.03, "refractive_index_at_589_nm": 1.78, "refractive_index_at_589_nm_by_polarisation": {"perpendicular to the bc plane": 1.74, "along c": 1.78, "along b": 1.81}, "birefringence_at_long_wavelengths": 0.069, "birefringence_at_589_nm": 0.077, "abbe_number": 31, "onset_of_direct_absorption_at_1_per_μm_eV": 5.09, "onset_above_band_gap_eV": 0.12, "onset_of_direct_absorption_at_10_per_μm_eV": 5.17, "direct_absorption_at_589_nm_per_μm": 0, "efficiency_of_an_ideal_solar_cell_0.5_μm_thick_by_direct_absorption_percent": 0.0}, "structure": {"cell": {"a": 9.607, "b": 6.196, "c": 12.447, "beta": 108.26}, "sites": [["Ba", "2a", 0.0057, 0.0025, 0.3658], ["Ba", "2a", 0.0181, 0.5337, 0.1185], ["Ba", "2a", 0.3044, 0.5, 0.4511], ["Te", "2a", 0.219, 0.0044, 0.6649], ["Te", "2a", 0.2793, 0.5933, 0.957], ["Te", "2a", 0.3268, 0.0354, 0.2577], ["O", "2a", 0.0355, 0.057, 0.6819], ["O", "2a", 0.1563, 0.3624, 0.9583], ["O", "2a", 0.1706, 0.7772, 0.5611], ["O", "2a", 0.1821, 0.2382, 0.2559], ["O", "2a", 0.1906, 0.7906, 0.0279], ["O", "2a", 0.1945, 0.2275, 0.5573], ["O", "2a", 0.1995, 0.6849, 0.8078], ["O", "2a", 0.228, 0.7968, 0.2902], ["O", "2a", 0.447, 0.1061, 0.4032]], "relaxed_in": "r²SCAN", "starting_structure": "a calculated one from the Alexandria database"}, "ground_state": {"method": "r²SCAN", "program": "dft", "energy_above_hull_meV_per_atom": 21, "magnetic_order": "none"}, "notes_on_the_results": {"notes": ["Every transition is moved up by 0.83 eV, which makes the least direct gap 5.09 eV, as in HSE06. The band gap in HSE06 is 4.98 eV, and without phonons nothing is absorbed between the two.", "The transition across r²SCAN's least direct gap, at a point near k = (0.5, 0.33, −0.5), is weak: its Kane energy 2|p|²/m is 0.14 eV, as a mean over polarisations. The first transition at that point whose mean Kane energy is 1 eV or more lies 0.88 eV higher. But absorption is strong just above that gap, so the transition across the least direct gap doesn't describe the edge.", "The polarisations' onsets lie close together: their spread, from where one reaches 1 per μm to where all do, is 0.04 eV.", "Up to 12 eV, the mean ε₂, smoothed by 0.1 eV, has peaks of 2.7 at 6.1 eV and 4.1 at 8.9 eV.", "The onsets share the error of HSE06's gap. In our tests on crystals other than halides to which it gave 4 to 6 eV, HSE06 missed 14 measured band gaps by 0.4 eV on average, nearly always too narrow, and 28 edges of absorption by as much, either way.", "The remaining notes are on the crystal's structure and ground state.", "The crystal lies 21 meV per atom above another structure of this formula, a measured one (COD 1524714) in space group P2_1/m."]}, "run_times": {"this_property": ["HSE06 single point with band energies (30 atoms, 12 k-points, bands at 8 k-points): 37 s on 32 vCPUs (AMD EPYC).", "r²SCAN single point with independent-particle optics (30 atoms, 32 k-points, 16-point k-mesh for the optics, 292 bands, k·p interpolation between the k-points): 53 s on 16 vCPUs (AMD EPYC).", "r²SCAN single point with independent-particle optics (30 atoms, 32 k-points, 1 k-point for the optics, 96 empty bands): 31 s on 16 vCPUs (AMD EPYC).", "Together these used 42 vCPU-minutes."]}}